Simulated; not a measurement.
{"formula": "CaAlO(BO3)", "space_group": "Ccc2", "property": "point defect", "of": {"defect": "Mg on Al's site"}, "method": {"name": "r²SCAN supercell at one k-point, searched from several starting structures in PBEsol, corrected for its size, and set against HSE06's band edges", "program": "VASP 6.6.1, with our DFT code for the band edges and the permittivity, and pydefect 0.10.1 for the correction", "known_error": "Twenty-four acceptors' levels were 0.26 eV from measured ones on average, and mostly too deep, and localised holes were up to 0.8 eV too deep; formation energies were 0.5 eV off for Schottky and Frenkel pairs, nearly all in halides, and a like calculation of neutral oxygen vacancies was 0.8 eV off."}, "notes": ["Charges from +1 to −1 were calculated, in a supercell of 84 atoms whose images lie 10.1 Å apart. There, at one mean-value k-point, away from Γ, VASP relaxed ten defect structures with PBEsol, and then, with r²SCAN, the best at each charge that the defect held. A relaxation stops, often at its first step in the second functional, once it is predicted to gain under 4 meV more in the first or 8 meV in the second, and that gain is counted. One that runs out of steps may have up to 50 meV left. The size correction (after Kumagai and Oba) uses a static permittivity of 5.4 to 8.5 by axis.", "The remaining notes are on the crystal's structure and ground state.", "The gap in r²SCAN is typically 20 to 30% too narrow, by our tests."], "caution": "Some of these results are doubtful; see the notes after them.", "values": {"host_band_gap_eV": 6.59, "stable_charges": [0, -1], "further_charges_may_be_stable": true, "transition_levels": [{"charges": "0/-1", "above_valence_band_eV": 2.38, "below_conduction_band_eV": 4.21, "kind": "hole localised at the defect"}], "formation_energy_with_fermi_level_at_valence_band_top_eV": {"0": 2.17, "-1": 4.55}, "formation_energy_with_fermi_level_in_mid_gap_eV": 1.25, "growth_for_these_energies": {"favours_the_defect": "most", "chemical_potentials_from_elements_at_0_K_eV": {"Mg": -5.14, "Al": -6.62}, "in_equilibrium_with": ["the phases into which the crystal would decompose, in its place", "O₂ gas at 1000 K and 1 bar", "solid Al₂O₃ from the Materials Project", "solid MgAl₂O₄ from the Materials Project"]}, "unpaired_electrons": {"0": 1, "-1": 0}, "capture_of_a_carrier": {"charge_before": 0, "captures": "electron", "zero_phonon_line_eV": 4.21, "relaxation_energy_eV": 1.32, "mean_phonon_energy_meV": 74, "huang_rhys_factor": 17.9, "classical_barrier_to_nonradiative_capture_eV": 1.58, "emission_peak_if_radiative_eV": 2.89, "emission_width_at_300_K_eV": 0.78}}, "structure": {"cell": {"a": 8.259, "b": 15.232, "c": 5.751}, "sites": [["Ca", "8d", 0.1426, 0.093, 0], ["Al", "8d", 0.0136, 0.294, 0.2713], ["B", "8d", 0.2368, 0.39, 0.5342], ["O", "8d", 0.0316, 0.2332, 0.018], ["O", "8d", 0.131, 0.0579, 0.5632], ["O", "8d", 0.1511, 0.3671, 0.7316], ["O", "8d", 0.1881, 0.3611, 0.3169]], "relaxed_in": "r²SCAN", "starting_structure": "a measured one from the Crystallography Open Database"}, "ground_state": {"method": "r²SCAN", "program": "our DFT code", "energy_above_hull_meV_per_atom": 10, "magnetic_order": "none"}, "notes_on_the_results": {"notes": ["Aligned by the mean electrostatic potential, HSE06's valence-band top lies 0.84 eV below r²SCAN's, and its conduction-band bottom 0.30 eV above r²SCAN's, whose gap is 5.45 eV with the supercell's settings. Unless it is said below, a deep level stays put while those edges move, so its depth changes by that edge's shift.", "At the level (0/−1) the hole is localised on a single O (one with 1 Al, 1 Ca and 1 Mg neighbours). Its energy is taken from the orbital that it empties, in the distorted cell with that orbital filled, since r²SCAN would spread it out, and moves with the valence-band top from r²SCAN to HSE06. It isn't known whether the defect can turn positive, since no starting structure put a second hole into the first one's distortion.", "At a charge of −1, it has 4 O at 1.89 to 1.96 Å, where Al had 4 O at 1.73 to 1.79 Å. At a charge of 0 the defect has the localised hole. 88% of its orbital is on one O. The O's bond to Al, of 1.70 Å, lengthens by 0.09 Å, its bond to Mg, of 1.90 Å, lengthens by 0.09 Å, and its bond to Ca, of 2.22 Å, lengthens by 0.19 Å.", "These energies put the crystal 10 meV per atom above its competing phases of other formulas, which is within the functional's error, so it is taken as level with them, which narrows the chemical potentials' range or fixes them.", "At a charge of 0 the defect can capture an electron from the conduction-band bottom, which frees 4.21 eV. The atoms then move, by 2.1 amu^½ Å in mass-weighted distance, and give 1.32 eV to phonons, so the emission peaks at 2.89 eV. Of that relaxation, 0.41 eV is the correction for the cell's size, mostly for the ions' polarisation beyond it. The motion and its forces are only those within the cell. By the forces that set off that motion, the phonons' mean energy is 74 meV, and so the Huang–Rhys factor is 18. That makes the band 0.74 eV wide at half its height in the cold, and 0.78 eV at 300 K. The two states' parabolas cross 1.6 eV up, which is the classical barrier to capture without light. Any error in HSE06's gap passes into these energies. Stiff modes rule the phonons' mean energy, so the Huang–Rhys factor is a lower bound. In our tests in GaN, this method's emission peaks were 0.15 to 0.9 eV too low.", "These further numbers aren't settled. A state at a charge of +1 isn't counted, since this method can't put a further, loosely held hole on the same footing as the trapped first one. If it is counted, then by r²SCAN's own states, at +1, 0 and −1, without the trapped one, (+1/0) lies 0.78 eV above the valence-band top.", "By this method a hole also traps itself in the perfect crystal, by 1.17 eV, so no more than the rest of its depth binds it to the defect.", "O₂ is taken as no richer than at 1000 K and 1 bar, and all else is at 0 K. With the Fermi level less than 2.04 eV below the conduction-band bottom its energy is below zero, so it would form until it had pushed the Fermi level back.", "Only the nearest neighbours are listed, so longer bonds may be left out. HSE06 often makes so wide a gap too narrow, by a few tenths of an eV or, in the widest, by over 2 eV, so levels may lie further from one edge or both than is given, and one just inside the true gap may be missed. The edges' error also passes into the formation energies of charged states, and of those with a shallow or localised carrier."]}, "run_times": {"this_property": ["Our DFT code, r²SCAN single point (28 atoms, 24 k-points): 9 s on 4 vCPUs (AMD EPYC).", "Our DFT code, HSE06 single point (28 atoms, 24 k-points): 47 s on 16 vCPUs (AMD EPYC).", "Our DFT code, r²SCAN single point with band energies (28 atoms, 48 k-points, bands at 4 k-points): 24 s on 4 vCPUs (AMD EPYC).", "Our DFT code, r²SCAN DFPT Γ-point phonons, permittivity and Born charges with their ground state (28 atoms, 24 k-points, further k-points of its own for the field's response): 74 s on 16 vCPUs (AMD EPYC).", "pydefect, finite-size charge corrections, 19 runs: 2 to 4 s each on 4 vCPUs (AMD EPYC), summing to 49 s.", "Its runs, timed or not, include those on the perfect crystal, and any on an element, but not those behind its hull of competing phases."]}}